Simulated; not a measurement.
{"subject": "Diffusion of one P adatom on Pt(111)", "series": ["Adatoms on Pt(111), in which the adatom changes", "P adatoms on metals' close-packed faces, in which the substrate's metal changes"], "substrate": "The cell has Pt₆₄ and one adatom, in 11.10 × 11.10 Å at 60°, and is 22.3 Å high. It was cut from the fcc crystal (a = 3.926 Å in r²SCAN+rVV10), with close-packed rows along x, and its lowest 32 atoms are held. The clean slab was relaxed in each semilocal method, also from one random shake, which found nothing lower by over 0.02 eV. No other reconstruction was tried, whatever the real face does.", "method": {"r²SCAN+rVV10": "Plane-wave PAW in the DFT code, with a cutoff of 570 eV (the middle of a smooth one), 3 × 3 k-points centred on Γ, Gaussian smearing of 0.15 eV extrapolated to zero, and a dipole correction. Sites and saddles were run without spin, unless a test of each found a lower magnetic state. Each site and saddle is converged to 0.03 eV/Å on DFT's own forces, and each saddle's DFT curvature along its path is negative or nearly zero, unless a doubt says otherwise. Forces had an SCF tolerance of 1e-6 eV an atom, which is looser than the default. Each energy had the default, and the program's search for lower electronic states.", "PBEsol": "Converged in the same way at its own lattice constant (-0.2%), with a cutoff of 420 eV. Its points began at r²SCAN+rVV10's, and it had no search of its own for other sites or paths.", "RPBE": "Converged in the same way at its own lattice constant (+1.7%), with a cutoff of 420 eV. Its points began at r²SCAN+rVV10's, and it had no search of its own for other sites or paths.", "search": "The learned potential PET-MAD-S v1.6.0 and then PET-OMAD-S v1.0.0, corrected to this case's 11 r²SCAN+rVV10 points, proposed the structures. From 6 unlike places it found 2 sites and traced 2 paths between sites. Exchange with the surface's atoms isn't covered. Every energy here is DFT's, but which sites a saddle joins, and the stability of each point in other directions, rest on that corrected potential.", "left_out": "The energies have no zero-point or thermal part, and no spin–orbit coupling. The cell is neutral, and the surface has no defects but those named."}, "known_errors": ["Against 87 measured barriers on flat faces, mostly of metals, r²SCAN+rVV10's median error is 26% (0.08 eV), more often too high than too low, which misses our mark of 20%. Between cases that share an adatom or a substrate and differ by over 0.1 eV, it has the right order in 169 of 186 pairs, with a mean error of 47% of the mean difference. The measurements have errors too, and those of different laboratories sometimes differ severalfold. On the 67 that all three have, the median errors are 25% in r²SCAN+rVV10, 26% in PBEsol and 19% in RPBE.", "Against 26 measured adsorption energies of metal atoms, nearly all on metals, r²SCAN+rVV10's median error is 26% (0.53 eV; always guessing the measured median gives 15%), and it binds too strongly in 21. That misses our mark of 10%.", "A harder search from other starts, begun on another potential, was made for 24 random cases of this sort. It changed none of 31 barriers by over 0.03 eV, and 2 more had a value in only one of the searches. Rearranged structures are only met by chance, and it met one over 0.1 eV below the usual search's lowest in 1 of those cases. In one its lowest site was 1.6 eV (20%) higher.", "In 15 random cases on flat metals, two more layers with a finer k-mesh and more vacuum changed barriers by a mean of 0.01 eV (2% of their mean size) and at most 0.03 eV, and adsorption energies by a mean of 0.04 eV (1% or less of their mean size) and at most 0.14 eV. In 1 case the larger cell gave no barrier. In one more the two cells' lowest sites were unlike structures, 2.8 eV apart.", "In 11 random cases on flat metals, a wider cell changed barriers by a mean of 0.01 eV (3% of their mean size) and at most 0.07 eV, and adsorption energies by a mean of 0.04 eV (1% of their mean size) and at most 0.11 eV. In one more the two cells' lowest sites were unlike structures, 1.1 eV apart."], "meanings": "An adsorption energy is from the clean slab and the free atom, and is negative where the atom binds. A barrier for hopping is the highest saddle on the lowest route that was found from the adatom's lowest site to a copy of it, less that site's energy. A structure counts as rearranged, and not as a site, if an atom of the slab has left its place, or if the adatom lies over 2 Å below where it would touch the slab from above (by covalent radii).", "doubts": ["Some of these results are doubtful; see the notes after them."], "energies_eV": {"barrier for hopping, in the easiest direction": {"r²SCAN+rVV10": 0.568, "PBEsol": 0.529, "RPBE": 0.518}, "adsorption energy": {"r²SCAN+rVV10": -5.89, "PBEsol": -6.107, "RPBE": -5.208}}, "agreement_between_methods": ["The barrier for hopping spans 0.050 eV among these 3 methods, or 9% of their mean size.", "The adsorption energy spans 0.899 eV among these 3 methods, or 16% of their mean size.", "They agree on the sign of each energy that more than one of them gives."], "rates_per_second": {"about": "At 25, 100, 250 and 400 °C, for crossing one copy of that saddle from the site that its barrier counts from, by transition-state theory with no tunnelling or recrossing. Every method takes r²SCAN+rVV10's prefactors, which treat the adatom alone, on a held slab, as a quantum harmonic oscillator. The prefactors haven't been checked against measurements, and an error of 0.1 eV in a barrier changes a rate 49-fold at 25 °C and 5.6-fold at 400 °C.", "hopping, in the easiest direction": {"prefactor": "6.7e12, 6.7e12, 6.6e12, 6.6e12 (from vibrations of 8.2, 8.2 and 11.5 THz at the site, and 10.4 and 11.4 THz across the saddle)", "r²SCAN+rVV10": "1.7e3, 1.4e5, 2.2e7, 3.7e8", "PBEsol": "7.7e3, 4.8e5, 5.3e7, 7.2e8", "RPBE": "1.2e4, 6.7e5, 6.7e7, 8.7e8", "fastest_over_slowest": "7, 4.7, 3, 2.4"}}, "routes_in_r²SCAN+rVV10": {"barrier for hopping, in the easiest direction": "Routes of this height span the whole plane. On the corrected potential one of them has 2 moves, of 1.6 and 1.6 Å, and advances by (1.4, -2.4) Å."}, "sites_and_saddles_in_r²SCAN+rVV10": {"lowest site": {"place": "an fcc hollow (above no atom of the second layer)", "nearest_neighbours_A": "3 Pt at 2.25", "height_over_the_clean_slab's_outermost_atom_A": 1.62, "most_displaced_atom_of_the_slab": "Pt, by 0.15 Å", "adatom's_Bader_charge_e": 0.49, "adatom's_Hirshfeld_moment_muB": 0.0, "change_in_the_work_function_eV": -0.14, "atoms_around_the_adatom_A": "P 0.00 0.00 0.00; Pt -1.46 -0.84 -1.49; Pt 1.46 -0.84 -1.49; Pt 0.00 1.68 -1.49; Pt 0.00 -3.26 -1.62; Pt -2.82 1.63 -1.62; Pt 2.82 1.63 -1.62; Pt -1.38 0.80 -3.86; Pt 0.00 -1.60 -3.86; Pt 1.38 0.80 -3.86"}, "saddle of the hop": {"energy_over_the_lowest_site_eV": 0.568, "place": "a bridge", "nearest_neighbours_A": "2 Pt at 2.20", "height_over_the_clean_slab's_outermost_atom_A": 1.58, "most_displaced_atom_of_the_slab": "Pt, by 0.19 Å", "adatom's_Bader_charge_e": 0.47, "adatom's_Hirshfeld_moment_muB": 0.0, "change_in_the_work_function_eV": -0.15, "adatom's_rough_share_of_the_motion_along_the_path": 0.83, "atoms_around_the_adatom_A": "P 0.00 0.00 0.00; Pt -0.77 -1.36 -1.54; Pt 0.79 1.35 -1.54; Pt -2.01 1.16 -1.44; Pt 2.03 -1.17 -1.43; Pt -0.70 0.40 -3.83; Pt -3.52 -1.23 -1.60; Pt -0.69 3.66 -1.60; Pt 3.53 1.23 -1.58; Pt 0.70 -3.67 -1.58"}, "other site 1": {"energy_over_the_lowest_site_eV": 0.072, "place": "an hcp hollow (above an atom of the second layer)", "nearest_neighbours_A": "3 Pt at 2.25", "height_over_the_clean_slab's_outermost_atom_A": 1.62, "most_displaced_atom_of_the_slab": "Pt, by 0.13 Å", "adatom's_Bader_charge_e": 0.51, "adatom's_Hirshfeld_moment_muB": 0.0, "change_in_the_work_function_eV": -0.17, "atoms_around_the_adatom_A": "P 0.00 0.00 0.00; Pt -1.45 0.84 -1.51; Pt 0.00 -1.67 -1.50; Pt 1.45 0.84 -1.51; Pt 0.00 3.25 -1.63; Pt -2.82 -1.63 -1.63; Pt 2.82 -1.63 -1.63; Pt 0.00 0.00 -3.87"}}, "clean_surface": {"work_function_eV": {"r²SCAN+rVV10": 5.83, "PBEsol": 5.81, "RPBE": 5.55}, "top_layer's_d_band_centre_from_the_Fermi_level_eV": {"r²SCAN+rVV10": {"Pt": -2.36}}}, "free_atom": {"moment_muB": {"r²SCAN+rVV10": 3.0, "PBEsol": 3.0, "RPBE": 3.0}}, "notes_on_the_results": {"doubts": ["For the lowest site, saddle of the hop, other site 1 and clean slab, the program warned in r²SCAN+rVV10 that it couldn't rule out a lower magnetic state."]}, "run_times": ["r²SCAN+rVV10 relaxation of a bulk metal in the DFT code (1 atoms): 10 s on 8 vCPUs (AMD EPYC).", "r²SCAN+rVV10 relaxation of a clean slab (64 atoms): 1,161 s on 16 vCPUs (AMD EPYC).", "search for sites and paths on the learned potential PET-MAD-S v1.6.0 (65 atoms): 98 s on 8 vCPUs (Intel Xeon).", "r²SCAN+rVV10 single points that steer the search in the DFT code, 2 runs (65 atoms): 10 to 18 s each on one H100.", "search for sites and paths on the learned potential PET-OMAD-S v1.0.0, corrected to the DFT points so far, 2 runs (65 atoms): 59 to 125 s each on 8 vCPUs (AMD EPYC, Intel Xeon).", "r²SCAN+rVV10 points that settle a minimum, and its search for lower states, in the DFT code, 2 runs (65 atoms): 73 to 80 s each on one H100.", "r²SCAN+rVV10 points that settle a saddle, and its search for lower states, in the DFT code (65 atoms): 71 s on one H100.", "r²SCAN+rVV10 single point of a clean slab, with the search for lower states, in the DFT code (64 atoms): 1,027 s on 16 vCPUs (AMD EPYC).", "r²SCAN+rVV10 states of a free atom in the DFT code (1 atoms): 82 s on 8 vCPUs (Intel Xeon).", "r²SCAN+rVV10 single points for the adatom's vibrations in the DFT code, 2 runs (65 atoms): 25 to 50 s each on one H100.", "PBEsol relaxation of a bulk metal in the DFT code (1 atoms): 7 s on 8 vCPUs (AMD EPYC).", "PBEsol relaxation of a clean slab, 2 runs (64 atoms): 21 to 217 s each on 16 vCPUs (AMD EPYC).", "PBEsol single point of a clean slab, with the search for lower states, in the DFT code (64 atoms): 193 s on 16 vCPUs (AMD EPYC).", "PBEsol states of a free atom in the DFT code (1 atoms): 12 s on 8 vCPUs (AMD EPYC).", "PBEsol points that settle a minimum, and its search for lower states, in the DFT code, 2 runs (65 atoms): 25 to 27 s each on one H100.", "PBEsol points that settle a saddle, and its search for lower states, in the DFT code (65 atoms): 28 s on one H100.", "RPBE relaxation of a bulk metal in the DFT code (1 atoms): 8 s on 8 vCPUs (AMD EPYC).", "RPBE relaxation of a clean slab, 2 runs (64 atoms): 15 to 217 s each on 16 vCPUs (AMD EPYC).", "RPBE single point of a clean slab, with the search for lower states, in the DFT code (64 atoms): 237 s on 16 vCPUs (AMD EPYC).", "RPBE states of a free atom in the DFT code (1 atoms): 13 s on 8 vCPUs (AMD EPYC).", "RPBE points that settle a minimum, and its search for lower states, in the DFT code, 2 runs (65 atoms): 26 to 39 s each on one H100.", "RPBE points that settle a saddle, and its search for lower states, in the DFT code (65 atoms): 28 s on one H100."]}